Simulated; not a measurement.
{"formula": "Fe3Ni3Rh2", "space_group": "Pmmm", "property": "Bader charges", "method": {"name": "r²SCAN, with Bader's analysis of the density", "program": "our DFT code", "known_error": "In our tests on over 100 crystals, our DFT code's and VASP's mean charges of an element differed by 0.01 e in the median, and by about 0.3 e at most, in perchlorates, where our DFT code's match a calculation with all the electrons."}, "notes": ["Sites are numbered by element in the order of the structure's list, and are given only where an element's atoms differ by 0.05 e or more.", "A Bader charge is not an oxidation state: in a salt it's usually smaller, and in an alloy it also counts how the atoms share the space.", "Our own script averages the atoms' charges, and gives any maximum of the density on a bond between two like atoms of a non-metal or metalloid to those atoms.", "Electrons between the atoms, as in an electride, count as an atom's unless the density has a maximum there.", "The remaining notes are on the crystal's structure and ground state.", "r²SCAN puts the magnetic metals Cr, Fe and Co too low in energy beside many of their compounds, so one that has been made can seem unstable, most of all where that element is among its competing phases.", "r²SCAN can give a metal moments that are too large, or that the real one lacks, and can choose the wrong order."], "caution": "The crystal's structure or ground state is in some doubt; see the notes after the results.", "structure": {"cell": {"a": 3.66, "b": 3.723, "c": 7.112}, "sites": [["Fe", "1a", 0, 0, 0], ["Fe", "1c", 0, 0, 0.5], ["Fe", "1f", 0.5, 0.5, 0], ["Ni", "1h", 0.5, 0.5, 0.5], ["Ni", "2r", 0, 0.5, 0.2557], ["Rh", "2s", 0.5, 0, 0.2519]], "relaxed_in": "r²SCAN", "starting_structure": "a calculated one from the Alexandria database"}, "values": {"mean_charges_e": {"Fe": 0.52, "Ni": -0.09, "Rh": -0.64}, "charges_of_unlike_sites_e": {"Fe1": 0.49, "Fe2": 0.61, "Fe3": 0.45, "Ni1": -0.01, "Ni2": -0.13}, "mean_basin_volumes_Å3": {"Fe": 10.5, "Ni": 11.4, "Rh": 15.7}}, "ground_state": {"method": "r²SCAN", "program": "our DFT code", "energy_above_hull_meV_per_atom": 77, "magnetic_order": "ferromagnetic"}, "notes_on_the_results": {"notes": ["The remaining notes are on the crystal's structure and ground state.", "The ground state leaves out spin–orbit coupling, which is strong on Rh, and can change or remove the moments, and with them the order and any gap."]}, "run_times": {"this_property": ["Our DFT code, r²SCAN single point with Bader charges (8 atoms, 900 k-points, spin-polarised): 29 s on 16 vCPUs (AMD EPYC)."]}}